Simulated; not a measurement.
{"formula": "LiAg3Pt2O6", "space_group": "C2/m", "property": "Bader charges", "method": {"name": "r²SCAN, with Bader's analysis of the density", "program": "our DFT code", "known_error": "In our tests on over 100 crystals, our DFT code's and VASP's mean charges of an element differed by 0.01 e in the median, and by about 0.3 e at most, in perchlorates, where our DFT code's match a calculation with all the electrons."}, "notes": ["A Bader charge is not an oxidation state: in a salt it's usually smaller, and in an alloy it also counts how the atoms share the space.", "Our own script averages the atoms' charges, and gives any maximum of the density on a bond between two like atoms of a non-metal or metalloid to those atoms.", "The values leave out spin–orbit coupling.", "The remaining notes are on the crystal's structure and ground state.", "r²SCAN puts Cu's and Ag's filled d levels too high, so such a compound's gap is typically 0.8 to 1.5 eV too narrow, and can close."], "structure": {"cell": {"a": 5.292, "b": 9.168, "c": 6.472, "beta": 105.98}, "sites": [["Li", "2a", 0, 0, 0], ["Ag", "2d", 0, 0.5, 0.5], ["Ag", "4h", 0, 0.1719, 0.5], ["Pt", "4g", 0, 0.3333, 0], ["O", "4i", 0.3971, 0, 0.1638], ["O", "8j", 0.1157, 0.1707, 0.8362]], "relaxed_in": "r²SCAN", "starting_structure": "a calculated one, made by putting other elements into a structure from the Materials Project or the Crystallography Open Database and relaxing it with the learned potential PET-OMat"}, "values": {"mean_charges_e": {"Li": 0.9, "Ag": 0.53, "Pt": 1.61, "O": -0.95}, "mean_basin_volumes_Å3": {"Li": 2.8, "Ag": 18.7, "Pt": 12.4, "O": 11.2}}, "ground_state": {"method": "r²SCAN", "program": "our DFT code", "energy_above_hull_meV_per_atom": 0, "magnetic_order": "none"}, "run_times": {"this_property": ["Our DFT code, r²SCAN single point with Bader charges (12 atoms, 240 k-points): 17 s on 4 vCPUs (AMD EPYC)."]}}